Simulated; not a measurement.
{"formula": "Fe3Ga", "space_group": "Pm-3n", "property": "electric field gradients and quadrupole couplings", "method": {"name": "r²SCAN", "program": "dft", "known_error": "In our tests on 74 crystals, none a known magnet or with a U, 83 quadrupole couplings lay typically 10% from the measured ones, but small ones can be far off, and in four salts with nearly degenerate d orbitals Fe's Mössbauer splittings were mostly 1.6 to 3 times too large."}, "notes": ["The gradients are for atoms at rest. Vzz is the tensor's principal value of largest size.", "The gradients are those of the magnetic state, whose order, uneven filling of the orbitals or slight distortion can give a site a gradient or an asymmetry that the structure's symmetry forbids. Where it makes a site's atoms differ, the largest is given.", "The remaining notes are on the crystal's structure and ground state.", "r²SCAN puts the magnetic metals Cr, Fe and Co too low in energy beside many of their compounds, so one that has been made can seem unstable, most of all where that element is among its competing phases.", "r²SCAN can give a metal moments that are too large, or that the real one lacks, and can choose the wrong order."], "structure": {"cell": {"a": 4.62}, "sites": [["Fe", "6c", 0.25, 0, 0.5], ["Ga", "2a", 0, 0, 0]], "relaxed_in": "r²SCAN", "starting_structure": "a calculated one from the Alexandria database"}, "values": {"sites": {"Fe": {"Vzz_1e21_V_per_m2": -5.52, "asymmetry": 0.0, "Vzz_axis": "along ⟨100⟩ (towards a neighbouring Fe)"}, "Ga": {"Vzz_1e21_V_per_m2": 0.0}}}, "ground_state": {"method": "r²SCAN", "program": "dft", "energy_above_hull_meV_per_atom": 72, "magnetic_order": "ferromagnetic"}, "notes_on_the_results": {"notes": ["Among the atoms of Fe, Vzz lies along 3 different directions.", "By Löwdin's projections, Fe's d orbitals hold 6.77 electrons, and dxy + dx²−y² − (dxz + dyz)/2 − dz² is −0.13, with z along the axis of Vzz. These counts move charge from anions to cations, so they compare only between sites with like neighbours, and to about 0.03 electron. A positive imbalance makes Vzz more positive, but uneven p orbitals, which aren't counted, often outweigh it.", "The remaining notes are on the crystal's structure and ground state.", "The crystal lies 72 meV per atom above another structure of this formula, a measured one (COD 1525358) in space group Pm-3m."]}, "run_times": {"this_property": ["r²SCAN single point with electric field gradients (8 atoms, 4,000 k-points, spin-polarised): 33 s on 16 vCPUs (Intel Xeon).", "r²SCAN single point with electric field gradients (8 atoms, 2,048 k-points, spin-polarised): 34 s on 4 vCPUs (AMD EPYC).", "r²SCAN single point (8 atoms, 864 k-points, spin-polarised): 19 s on 4 vCPUs (AMD EPYC).", "Together these used 12 vCPU-minutes."]}}